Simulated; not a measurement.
{"formula": "Rh2InGe", "space_group": "Pmmn", "property": "orbital make-up of the electronic states", "method": {"name": "r²SCAN, with Löwdin's projections of the states", "program": "our DFT code", "known_error": "In our tests on 61 crystals, our DFT code and VASP agreed within 0.05 eV on a centre and 1 point on a share nine times in ten, but another choice of orbitals often changes a share by 10 to 60% of itself, and typically moves a centre by 0.1 eV, or by 0.3 for an early metal's d and 0.7 for a metal's p."}, "notes": ["Our DFT code projects the states on free atoms' orbitals, made orthogonal by Löwdin's method, and our own script averages over energy, so counts and shares are approximate.", "A shell's centre is the mean energy of the middle 80% of its filled states, over all its element's atoms, and its marks are the means around their 10% and 90% points. Its count includes its share of the bonds, so a formally empty shell has one too.", "Energies are from the Fermi level, and states are counted down to −12 eV, or −17 for In 5s, In 5p, Ge 4s and Ge 4p. A shell may have gaps between its marks, so its centre is a mean and needn't be a level. Weight in a distant band can pull a mark far out, and the centre too.", "Densities of states are of both spins, and are converged to about 5%, except beside narrow peaks and in dips. Those at the Fermi level are averaged over about 0.1 eV, so beside a steep edge they take in its tail.", "The rest of the states lies in shells that aren't named, such as most elements' outer s, or in no orbital, as between the atoms. Most metals' empty p shells aren't projected on, so their neighbours' counts and shares take in part of that weight.", "These states are calculated without spin–orbit coupling, which would split In 5p."], "structure": {"origin_choice": 2, "cell": {"a": 3.633, "b": 5.794, "c": 6.527}, "sites": [["Rh", "4e", 0.25, 0.5041, 0.1992], ["In", "2a", 0.25, 0.25, 0.5596], ["Ge", "2b", 0.25, 0.75, 0.89]], "relaxed_in": "r²SCAN", "starting_structure": "a calculated one from the Alexandria database"}, "values": {"filled_shells": {"Rh 4d": {"electrons_per_atom": 8.4, "centre_eV": -2.44, "lower_mark_eV": -4.5, "upper_mark_eV": -0.9}, "In 5s": {"electrons_per_atom": 1.2, "centre_eV": -5.51, "lower_mark_eV": -7.2, "upper_mark_eV": -2.5}, "In 5p": {"electrons_per_atom": 1.8, "centre_eV": -3.0, "lower_mark_eV": -7.3, "upper_mark_eV": -0.6}, "Ge 4s": {"electrons_per_atom": 1.4, "centre_eV": -9.33, "lower_mark_eV": -10.4, "upper_mark_eV": -4.9}, "Ge 4p": {"electrons_per_atom": 2.5, "centre_eV": -3.96, "lower_mark_eV": -5.8, "upper_mark_eV": -1.5}}, "states_at_the_fermi_level_per_eV_per_atom": 0.35, "mean_states_per_eV_per_atom_in_ranges_from_the_fermi_level": {"−1.5 to 0 eV": 0.92, "−0.3 to 0 eV": 0.35, "0 to 0.3 eV": 0.34, "0 to 1.5 eV": 0.34}, "shares_at_the_fermi_level_percent": {"Rh 4d": 49, "In 5p": 23, "Ge 4p": 12, "Ge 4s": 5, "In 5s": 3, "the rest": 8}, "states_at_the_fermi_level_per_eV_per_atom_of_its_element": {"Rh 4d": 0.34, "In 5s": 0.043, "In 5p": 0.32, "Ge 4s": 0.068, "Ge 4p": 0.17}}, "ground_state": {"method": "r²SCAN", "program": "our DFT code", "energy_above_hull_meV_per_atom": 41, "magnetic_order": "none"}, "notes_on_the_results": {"notes": ["Within 1.5 eV of the Fermi level the density of states, per eV and atom and averaged over about 0.1 eV, is highest (1.61) at the lower end of that range. Within 1.5 eV of the Fermi level it is lowest (0.26) at +0.65 eV."]}, "run_times": {"this_property": ["Our DFT code, r²SCAN single point with density of states (8 atoms, 360 k-points, 2,160-point k-mesh for the density of states): 24 s on 16 vCPUs (AMD EPYC)."]}}